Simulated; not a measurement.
{"formula": "Fe12SiB5", "space_group": "Immm", "property": "magnetic ground state among collinear orders", "method": {"name": "r²SCAN", "program": "dft", "known_error": "On metals of V to Ni other than oxides and halides in our tests, it told rightly whether a magnet has a net moment or is an antiferromagnet in 82 of 96, made strong magnets' net moments 14% too large on average, and gave moments to 13 of 22 that have no magnetic order. Its competing phases and elements may have used any of our builds. Put on one zero, their energies agreed within 0.13 meV per atom in nine of ten, but about one magnetic run in fifty ended in another state."}, "notes": ["The moments are spins alone, and a site's is that within a sphere whose radius is about 0.4 of its atom's shortest bond.", "A label such as Fe1 counts that element's sites, in the structure's order.", "Moments that are too large can reverse the polarisation's sign, as they do in iron.", "r²SCAN puts the magnetic metals Cr, Fe and Co too low in energy beside many of their compounds, so one that has been made can seem unstable, most of all where that element is among its competing phases.", "In our tests r²SCAN made most magnetic metals' net moments too large, a few by over half. A weak moment can be several times too large, and even a large one may not be real."], "caution": "Some of these results are doubtful; see the notes after them.", "structure": {"cell": {"a": 6.544, "b": 6.84, "c": 7.772}, "sites": [["Fe", "8l", 0, 0.2047, 0.2579], ["Fe", "8m", 0.3009, 0, 0.1748], ["Fe", "8n", 0.2245, 0.316, 0], ["Si", "2a", 0, 0, 0], ["B", "2c", 0.5, 0.5, 0], ["B", "4h", 0, 0.362, 0.5], ["B", "4j", 0.5, 0, 0.3832]], "relaxed_in": "r²SCAN", "starting_structure": "a calculated one from the Alexandria database"}, "values": {"magnetic_order": "ferromagnetic", "kind_of_order_is_decided_in_this_method": true, "net_moment_μB_per_formula_unit": 27.19, "magnetisation_T": 1.82, "site_moments_μB": {"Fe1": 2.63, "Fe2": 2.16, "Fe3": 2.3, "Si": -0.1, "B1": -0.21, "B2": -0.15, "B3": -0.12}, "spin_polarisation_at_fermi_level_percent": -44, "list_of_orders": [{"order": "parallel spins", "energy_meV_per_magnetic_atom": 0}, {"order": "spins opposed in half of the Fe1–Fe2 pairs at 2.46 Å, half at 2.50 Å, all of the Fe3–Fe3 pairs at 2.52 Å and half of the Fe2–Fe3 pairs at 2.83 Å", "energy_meV_per_magnetic_atom": 119}, {"order": "spins opposed in none of the Fe1–Fe2 pairs at 2.46 Å, none at 2.50 Å, all of the Fe3–Fe3 pairs at 2.52 Å and half of the Fe2–Fe3 pairs at 2.83 Å", "energy_meV_per_magnetic_atom": 125}, {"order": "spins opposed in all of the Fe1–Fe2 pairs at 2.46 Å, none at 2.50 Å, none of the Fe3–Fe3 pairs at 2.52 Å and all of the Fe2–Fe3 pairs at 2.83 Å", "energy_meV_per_magnetic_atom": 143}]}, "ground_state": {"method": "r²SCAN", "program": "dft", "energy_above_hull_meV_per_atom": 102}, "notes_on_the_results": {"notes": ["By their coarse meshes of k-points, the list's energies can be several meV off.", "The polarisation is averaged over about 0.1 eV, and is negative since it favours the minority spin.", "This is the lowest state found from 27 collinear starts. The list's distances and energies, per Fe, are from rougher runs with fewer k-points, on the structure relaxed from parallel spins. With the two compared states relaxed and with the full k-points, the best other state lies 85 meV per Fe higher. The list leaves out further states, from +141 up.", "The best other state, which lay at +119 meV per Fe in the rougher runs, has relaxed into a structure that differs from the ground state's by a strain of up to 2.7% and shifts of up to 0.10 Å. A start with parallel spins that is relaxed from there reaches no clearly lower form."]}}